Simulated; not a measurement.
{"formula": "C4H9NaO7", "space_group": "P-1", "property": "band gap", "method": {"name": "HSE06, without phonons or spin–orbit coupling, but for the values that name the coupling", "program": "dft"}, "notes": ["Coordinates of k are in the reciprocal axes of the conventional cell."], "values": {"band_gap_eV": 4.5, "gap_type": "direct", "valence_top_at": "zone-boundary point k = (0.5, 0, 0)", "conduction_bottom_at": "zone-boundary point k = (0.5, 0, 0)", "least_direct_gap_eV": 4.5, "band_gap_with_spin_orbit_eV": 4.5}, "structure": {"cell": {"a": 5.858, "b": 6.078, "c": 11.143, "alpha": 103.76, "beta": 91.23, "gamma": 99.19}, "sites": [["Na", "2i", 0.2465, 0.4596, 0.0691], ["H", "2i", 0.0928, 0.2479, 0.4947], ["H", "2i", 0.1761, 0.1637, 0.2309], ["H", "2i", 0.1832, 0.8993, 0.0473], ["H", "2i", 0.1801, 0.7894, 0.906], ["H", "2i", 0.2408, 0.3621, 0.8272], ["H", "2i", 0.3644, 0.1642, 0.8366], ["H", "2i", 0.4231, 0.6904, 0.3574], ["H", "2i", 0.432, 0.1593, 0.199], ["H", "2i", 0.4809, 0.2266, 0.4306], ["C", "2i", 0.0571, 0.6888, 0.3503], ["C", "2i", 0.1897, 0.8077, 0.6485], ["C", "2i", 0.2837, 0.7165, 0.4193], ["C", "2i", 0.3385, 0.7643, 0.5413], ["O", "2i", 0.0271, 0.2029, 0.3693], ["O", "2i", 0.0485, 0.6382, 0.2364], ["O", "2i", 0.131, 0.2847, 0.5908], ["O", "2i", 0.1421, 0.7533, 0.9843], ["O", "2i", 0.2781, 0.1572, 0.1621], ["O", "2i", 0.2881, 0.8525, 0.7548], ["O", "2i", 0.3773, 0.3293, 0.8676]], "relaxed_in": "r²SCAN+rVV10", "starting_structure": "a measured one from the Crystallography Open Database"}, "ground_state": {"method": "r²SCAN+rVV10", "program": "dft", "energy_above_hull_meV_per_atom": 103, "band_gap_eV": 3.36, "magnetic_order": "none"}, "notes_on_the_results": {"notes": ["The valence bands are as high at the zone-boundary point k = (0.5, 0, −0.5), to within 0.01 eV.", "Spin–orbit coupling doesn't change the gap in r²SCAN on this structure, and so is taken not to change HSE06's."], "on_the_method": {"known_error": "In our tests on crystals other than halides to which it gave 4 to 6 eV, HSE06 missed 14 measured band gaps by 0.4 eV on average, nearly always too narrow, and 28 edges of absorption by as much, either way."}}, "run_times": {"this_property": ["HSE06 single point with band energies (42 atoms, 18 k-points, bands at 7 k-points): 30 s on 16 vCPUs (AMD EPYC).", "r²SCAN single point, 2 runs (42 atoms): 7 s (30 k-points) and 15 s (108 k-points) on 16 vCPUs (AMD EPYC).", "r²SCAN single point with band energies, 2 runs (42 atoms, 30 k-points): 12 s (bands at 66 k-points) and 13 s (bands at 108 k-points) on 16 vCPUs (AMD EPYC).", "r²SCAN+SOC single point with band energies (42 atoms, 30 k-points, with a search for the band edges over many further k-points): 26 s on 16 vCPUs (AMD EPYC).", "Together these used 27 vCPU-minutes.", "Of these, the runs added for a study of the band edges with spin–orbit coupling (methods run: r²SCAN, r²SCAN+SOC) used 19 vCPU-minutes.", "A calculation may also rest on runs that weren't added for it."]}}